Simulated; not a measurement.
{"formula": "Pt7AuBi2Sb2", "space_group": "I4/mmm", "property": "relaxed structure and formation energy", "method": {"name": "r²SCAN", "program": "dft", "known_error": "On compounds other than oxides and halides in our tests, it missed measured formation enthalpies by 0.06 eV per atom and volumes by 1.6% on average. Its competing phases and elements may have used any of our builds. Put on one zero, their energies agreed within 0.13 meV per atom in nine of ten, but about one magnetic run in fifty ended in another state."}, "notes": ["A learned potential took the relaxation's first steps, and DFT finished it. No distortion of lower symmetry was looked for, except any that an order of spins or orbitals brings, so the crystal may be unstable against one.", "The values with spin–orbit coupling rest on a further run, with no atom moved. All the others leave it out. In our tests on four compounds of Pb, formation energies lay 0.12 eV per atom below measured enthalpies on average without the coupling, and 0.03 below with it.", "The hull is built from a list of measured and predicted phases of these elements, in the same method. Most of those were relaxed by a learned potential and then loosely by DFT, which in a few left the potential's cell as it was.", "In our tests the cohesive energies of 22 transition metals missed by 0.4 eV per atom on average, and a compound carries its elements' errors in proportion.", "Without spin–orbit coupling, which lowers free atoms of Tl, Pb, Bi and Po, the cohesive energy is too high.", "The states at the Fermi level are averaged over about 0.1 eV.", "A label such as Pt1 counts that element's sites, in the structure's order.", "Our list of phases has no other structure of this formula, so none was compared."], "values": {"formation_energy_eV_per_atom": -0.221, "energy_above_hull_meV_per_atom": 48, "cohesive_energy_eV_per_atom": 4.62, "band_gap_eV": 0.0, "states_at_fermi_level_per_eV_per_atom": 0.54, "unenhanced_sommerfeld_coefficient_mJ_per_K2_per_mol_of_atoms": 1.26, "density_g_per_cm3": 14.59, "volume_Å3_per_atom": 21.1, "magnetic_order": "none", "formation_energy_with_spin_orbit_eV_per_atom": -0.168, "band_gap_with_spin_orbit_eV": 0.0, "states_at_fermi_level_with_spin_orbit_per_eV_per_atom": 0.53, "dimensions_of_bonding": 3, "is_polar": false, "nearest_neighbours_Å": {"Pt–Sb": 2.6, "Pt–Bi": 2.78, "Pt–Au": 2.82}, "neighbours": {"Pt1": "4 Au at 2.82 Å and 8 Pt at 2.87 Å [cuboctahedron]", "Pt2": "1 Sb at 2.60 Å and 5 Bi (1 at 2.78 and 4 at 2.85 Å)", "Pt3": "2 Sb at 2.61 Å, 6 Pt (4 at 2.82 and 2 at 2.87 Å) and 2 Au at 2.87 Å", "Au": "12 Pt (4 at 2.82 and 8 at 2.87 Å) [cuboctahedron]", "Bi": "5 Pt (1 at 2.78 and 4 at 2.85 Å) [square pyramid]", "Sb": "5 Pt (1 at 2.60 and 4 at 2.61 Å)"}, "shortest_distances_of_other_pairs_Å": {"Bi–Bi": 3.66, "Au–Au": 3.98, "Sb–Sb": 3.98}, "lowest_mixture_of_other_formulas": [{"formula": "Pt5Sb2", "space_group": "Cmcm", "share_of_atoms": 0.583, "formation_energy_eV_per_atom": -0.302, "structure_is_by_analogy": true}, {"formula": "PtBi", "space_group": "P6_3/mmc", "share_of_atoms": 0.333, "formation_energy_eV_per_atom": -0.277, "structure_is_from": "the Materials Project"}, {"formula": "Au", "share_of_atoms": 0.083}], "energy_above_that_mixture_meV_per_atom": 48}, "structure": {"cell": {"a": 3.983, "c": 31.924}, "sites": [["Pt", "2a", 0, 0, 0], ["Pt", "4e", 0, 0, 0.1995], ["Pt", "8g", 0, 0.5, 0.0649], ["Au", "2b", 0, 0, 0.5], ["Bi", "4e", 0, 0, 0.2866], ["Sb", "4e", 0, 0, 0.118]], "relaxed_in": "r²SCAN", "before_relaxation": {"source": "a calculated one from the Alexandria database", "space_group": "I4/mmm", "cell": {"a": 4.022, "c": 32.161}, "sites": [["Pt", "2a", 0, 0, 0], ["Pt", "4e", 0, 0, 0.1992], ["Pt", "8g", 0, 0.5, 0.0647], ["Au", "2b", 0, 0, 0.5], ["Bi", "4e", 0, 0, 0.2866], ["Sb", "4e", 0, 0, 0.1178]]}}, "notes_on_the_results": {"notes": ["The formation energy is relative to fcc Pt, fcc Au, rhombohedral Bi and rhombohedral Sb.", "No lower state came from starting with parallel or opposed spins."]}, "run_times": {"relaxation_and_ground_state": ["The learned potential PET-MAD, first guess at the structure, which DFT may not use (12 atoms): 14 s on 4 vCPUs (AMD EPYC).", "r²SCAN single point, 10 runs (12 atoms): from 16 s (200 k-points, light settings) to 47 s (243 k-points, spin-polarised, light settings) on 4 vCPUs (Intel Xeon), summing to 5.1 min.", "r²SCAN single point, 2 runs (spin-polarised, light settings): 11 s (24 atoms, 100 k-points) and 13 s (12 atoms, 243 k-points) on 16 vCPUs (AMD EPYC).", "r²SCAN relaxation (12 atoms, 200 k-points, 5 steps): 11 s on 16 vCPUs (Intel Xeon).", "r²SCAN single point with band energies (12 atoms, 200 k-points, bands at 119 k-points): 11 s on 16 vCPUs (AMD EPYC).", "r²SCAN single point with density of states (12 atoms, 81 k-points, 648-point k-mesh for the density of states): 29 s on 4 vCPUs (Intel Xeon).", "r²SCAN+SOC single point with density of states (12 atoms, 81 k-points, 648-point k-mesh for the density of states): 38 s on 16 vCPUs (Intel Xeon).", "Together these used 46 vCPU-minutes."]}}